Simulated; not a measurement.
{"formula": "ZrCu4Zn4", "space_group": "I4/mmm", "property": "plasma frequency and Fermi velocity", "method": {"name": "r²SCAN", "program": "The DFT code and BoltzTraP2 26.3.1", "known_error": "In our tests on 28 metals, its plasma frequencies missed the measured ones by 13% in the median and were mostly too high, most of all in the magnets Fe and FeSn, at 1.7 and 2.6 times the measured."}, "notes": ["BoltzTraP2 interpolated the bands from 1170 irreducible k-points. The sums over the Fermi surface are at 300 K, without spin–orbit coupling. The plasma frequency is Drude's, unscreened. All electrons are taken to have one mean free path λ, which isn't calculated. Correlations that make electrons heavier are left out."], "values": {"plasma_frequency_eV": 5.39, "rms_fermi_velocity_1e5_m_per_s": 6.57, "resistivity_times_mean_free_path_1e-16_ohm_m2": 11.7, "lowest_plasma_frequency_eV": 4.22, "highest_plasma_frequency_eV": 7.19, "resistivity_times_mean_free_path_along_best_axis_1e-16_ohm_m2": 7.08, "resistivity_times_mean_free_path_along_worst_axis_1e-16_ohm_m2": 17.3}, "structure": {"cell": {"a": 8.378, "c": 3.571}, "sites": [["Zr", "2a", 0, 0, 0], ["Cu", "8h", 0.3253, 0.3253, 0], ["Zn", "8i", 0.3337, 0, 0]], "relaxed_in": "r²SCAN", "starting_structure": "a calculated one from the Alexandria database"}, "ground_state": {"method": "r²SCAN", "program": "dft", "energy_above_hull_meV_per_atom": 120, "magnetic_order": "none"}, "notes_on_the_results": {"notes": ["The plasma frequency is 4.22 eV in the ab plane and 7.19 along c, with a root mean square of 5.39. On their own k-mesh, these sums have 0.36 states per eV and atom at the Fermi level.", "The resistivity times λ is 17.3 × 10⁻¹⁶ Ω m² in the ab plane and 7.08 along c, with a harmonic mean of 11.7."]}, "run_times": {"this_property": ["r²SCAN single point with band energies (9 atoms, 375 k-points, bands at 78 k-points): 12 s on 4 vCPUs (AMD EPYC).", "r²SCAN single point with band energies, 6 runs (9 atoms, 375 k-points): from 11 s (bands at 210 k-points) to 19 s (bands at 430 k-points) on 16 vCPUs, summing to 89 s.", "BoltzTraP2, band interpolation and Boltzmann transport, 4 runs (9 atoms, 6 bands): from 9 s (78 irreducible k-points) to 20 s (1,170 irreducible k-points) on 4 vCPUs (AMD EPYC), summing to 49 s.", "Together these used 28 vCPU-minutes."]}}